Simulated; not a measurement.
{"formula": "RbPaPuO6", "space_group": "Imma", "property": "magnetic ground state among collinear orders", "method": {"name": "r²SCAN", "program": "dft", "known_error": "On compounds of Ce, Yb and the actinides in our tests, it told rightly whether a magnet has a net moment or is an antiferromagnet in 29 of 41, and gave moments to 30 of 43 that have no magnetic order."}, "notes": ["The moments are spins alone, and a site's is that within a sphere whose radius is about 0.4 of its atom's shortest bond.", "A label such as O1 counts that element's sites, in the structure's order.", "The values with spin–orbit coupling rest on a further run, with no atom moved and the spins started along c. All the others leave it out.", "Few compounds of Pa have been made, so a missing competing phase is likelier than usual.", "A partly filled 5f shell has several states in r²SCAN, and a calculation can end in one that is up to 0.1 eV per atom above the lowest, with another gap and another ranking of the magnetic orders.", "The moments on plutonium are the spins alone, without the orbital moment, which opposes the spin and is usually as large or larger. The real moments on plutonium, and their order, may be quite different, or they may vanish.", "r²SCAN puts the filled 5f levels of plutonium too high and the empty ones too low, so the real gap may be much wider than r²SCAN's, as it was by 1.5 to 2 eV in our tests of three dioxides.", "The ground state's band edges weren't searched for again with spin–orbit coupling, so its gap with that may be too wide. The ground state's two gaps alone don't show whether spin–orbit coupling has inverted the bands."], "caution": "Some of these results are doubtful; see the notes after them.", "structure": {"cell": {"a": 7.924, "b": 7.95, "c": 11.062}, "sites": [["Rb", "4e", 0, 0.25, 0.5986], ["Pa", "4a", 0, 0, 0], ["Pu", "4c", 0.25, 0.25, 0.25], ["O", "4e", 0, 0.25, 0.3131], ["O", "4e", 0, 0.25, 0.9303], ["O", "16j", 0.2001, 0.0663, 0.127]], "relaxed_in": "r²SCAN", "starting_structure": "a calculated one from the Alexandria database"}, "values": {"magnetic_order": "antiferromagnetic", "kind_of_order_is_decided_in_this_method": true, "net_moment_μB_per_formula_unit": 0.0, "site_moments_μB": {"Pu": [2.05, -2.05], "O1": [0.09, -0.09], "O3": [0.08, -0.08]}, "with_spin_orbit": {"sizes_of_spin_moments_μB": {"Pu": 1.88}}, "without_it_on_the_same_k_points": {"sizes_of_spin_moments_μB": {"Pu": 2.05}}, "list_of_orders": [{"order": "the ground state's order (spins opposed in none of the Pu–Pu pairs at 3.96 Å and half at 6.81 Å)", "energy_meV_per_magnetic_atom": -2.6}, {"order": "spins opposed in none of the Pu–Pu pairs at 3.96 Å and all at 6.81 Å", "energy_meV_per_magnetic_atom": -0.8}, {"order": "parallel spins", "energy_meV_per_magnetic_atom": 0}, {"order": "spins opposed in half of the Pu–Pu pairs at 3.96 Å and half at 6.81 Å", "energy_meV_per_magnetic_atom": 5.9}, {"order": "spins opposed in all of the Pu–Pu pairs at 3.96 Å and half at 6.81 Å", "energy_meV_per_magnetic_atom": 17.4}]}, "ground_state": {"method": "r²SCAN", "program": "dft", "energy_above_hull_meV_per_atom": 106}, "notes_on_the_results": {"notes": ["By their coarse meshes of k-points, the list's energies can be several meV off.", "The crystal's relaxation moved far from the starting structure.", "Spins are parallel out to 3.96 Å, and opposed in half of the Pu–Pu pairs at 6.81 Å and in half at 7.88 Å. The spins form alternating (011) layers, 6.5 Å apart. The pairs that O bridges at over 140° are Pu–O–Pu at 3.96 Å (141°), all parallel.", "This is the lowest state found from nine collinear starts. The list's distances and energies, per Pu, are from rougher runs with fewer k-points, on the structure relaxed from parallel spins. With the full k-points, and relaxed only where that promised a gain, this state lies 2.7 meV per Pu below parallel spins. The list leaves out further states, from +19.8 up."]}}